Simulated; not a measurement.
{"formula": "Rb2SbBr6", "space_group": "Fm-3m", "property": "relaxed structure and formation energy", "method": {"name": "r²SCAN+rVV10", "program": "dft"}, "notes": ["The values with spin–orbit coupling rest on a further run, with no atom moved. All the others leave it out.", "The hull is built from a list of measured and predicted phases of these elements, in the same method. Most of those were relaxed by a learned potential and then loosely by DFT, which in a few left the potential's cell as it was.", "The states at the Fermi level are averaged over about 0.1 eV.", "The formation energy is relative to bcc Rb, rhombohedral Sb and solid Br₂.", "The relaxed crystal is itself among the listed phases, one from the Materials Project."], "caution": "Some of these results are doubtful; see the notes after them.", "values": {"formation_energy_eV_per_atom": -1.263, "energy_above_hull_meV_per_atom": 0, "cohesive_energy_eV_per_atom": 2.75, "band_gap_eV": 0.0, "states_at_fermi_level_per_eV_per_atom": 0.34, "unenhanced_sommerfeld_coefficient_mJ_per_K2_per_mol_of_atoms": 0.8, "density_g_per_cm3": 4.3, "volume_Å3_per_atom": 33.16, "magnetic_order": "none", "formation_energy_with_spin_orbit_eV_per_atom": -1.259, "band_gap_with_spin_orbit_eV": 0.0, "states_at_fermi_level_with_spin_orbit_per_eV_per_atom": 0.35, "dimensions_of_bonding": 3, "is_polar": false, "nearest_neighbours_Å": {"Sb–Br": 2.68, "Rb–Br": 3.75}, "neighbours": {"Rb": "12 Br at 3.75 Å [RbBr₁₂ cuboctahedron]", "Sb": "6 Br at 2.68 Å [SbBr₆ octahedron]", "Br": "1 Sb at 2.68 Å and 4 Rb at 3.75 Å"}, "lowest_mixture_of_other_formulas": [{"formula": "Rb3SbBr6", "space_group": "Pnma", "share_of_atoms": 0.556, "formation_energy_eV_per_atom": -1.505, "structure_is_by_analogy": true}, {"formula": "RbSbBr6", "space_group": "C2/c", "share_of_atoms": 0.444, "formation_energy_eV_per_atom": -0.905, "structure_is_by_analogy": true}], "energy_above_that_mixture_meV_per_atom": -25}, "measured": ["Measured on Rb2SbBr6 (I41/amd): volume 34.54 Å³/atom (diffraction)."], "structure": {"cell": {"a": 10.608}, "sites": [["Rb", "8c", 0.25, 0.25, 0.25], ["Sb", "4a", 0, 0, 0], ["Br", "24e", 0.2525, 0, 0]], "relaxed_in": "r²SCAN+rVV10", "before_relaxation": {"source": "a calculated one from the Materials Project", "space_group": "I4_1/a", "origin_choice": 2, "cell": {"a": 10.983, "c": 22.247}, "sites": [["Rb", "16f", 0.232, 0.0004, 0.4978], ["Sb", "4a", 0, 0.25, 0.125], ["Sb", "4b", 0, 0.25, 0.625], ["Br", "8e", 0, 0.25, 0.0049], ["Br", "8e", 0, 0.25, 0.5008], ["Br", "16f", 0.0128, 0.0004, 0.3718], ["Br", "16f", 0.0258, 0.4923, 0.1249]]}}, "notes_on_the_results": {"notes": ["DFT reaches this structure both by itself and after a learned potential has taken the relaxation's first steps. No distortion of lower symmetry was looked for, except any that an order of spins or orbitals brings, so the crystal may be unstable against one.", "The crystal's relaxation began in space group I4_1/a with 36 atoms in the primitive cell, and ended within 0.03 Å of the higher symmetry of space group Fm-3m.", "Another structure of this formula, one from the Materials Project in space group I4/m, is level with the crystal, and has nearly the same volume.", "No lower state came from starting with parallel or opposed spins.", "By the formula's charges, its Sb has a partly filled s shell, so in the real crystal those ions may split into two valences and open a gap. In our tests BaBiO₃, SrBiO₃ and BiO₂ were metals with one Bi site, but had gaps in lower forms with two."], "on_the_method": {"known_error": "On compounds with a large volume per atom in our tests, it missed measured formation enthalpies by 0.06 eV per atom and volumes by 1.7% on average. Its competing phases and elements may have used any of our builds. Put on one zero, their energies agreed within 0.13 meV per atom in nine of ten, but about one magnetic run in fifty ended in another state."}}, "run_times": {"relaxation_and_ground_state": ["The learned potential PET-MAD, first guess at the structure, which DFT may not use (36 atoms): 14 s on 4 vCPUs (Intel Xeon).", "r²SCAN+rVV10 single point, 10 runs: from 9 s (36 atoms, 16 k-points, light settings) to 98 s (72 atoms, 16 k-points, spin-polarised, light settings) on 16 vCPUs (Intel Xeon), summing to 5.4 min.", "r²SCAN+rVV10 single point, 6 runs: from 8 s (9 atoms, 4×4×4 k-mesh, spin-polarised, light settings) to 22 s (18 atoms, 32 k-points, spin-polarised, light settings) on 4 vCPUs (Intel Xeon), summing to 73 s.", "r²SCAN+rVV10 relaxation, 4 runs (36 atoms): from 25 s (75 k-points, 2 steps) to 2.9 min (16 k-points, spin-polarised, 9 steps) on 16 vCPUs (Intel Xeon), summing to 7.0 min.", "r²SCAN+rVV10 relaxation (9 atoms, 5×5×5 k-mesh, 2 steps): 10 s on 4 vCPUs (Intel Xeon).", "r²SCAN+rVV10 single point with band energies (9 atoms, 6×6×6 k-mesh, bands at 47 k-points): 9 s on 16 vCPUs (Intel Xeon).", "r²SCAN+rVV10 single point with density of states (9 atoms, 4×4×4 k-mesh, 8×8×8 k-mesh for the density of states): 13 s on 4 vCPUs (Intel Xeon).", "r²SCAN+rVV10+SOC single point with density of states (9 atoms, 4×4×4 k-mesh, 8×8×8 k-mesh for the density of states): 13 s on 16 vCPUs (Intel Xeon).", "Together these used 3.5 vCPU-hours."]}}